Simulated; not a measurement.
{"material": "amorphous Ge₃₅Se₄₈Te₁₇", "nominal_atomic_percent": {"Ge": 35.0, "Se": 48.0, "Te": 17.0}, "how_its_cells_were_made": "A learned potential (a NEP) cooled 6 melts of about 100 atoms (starting temperature 1200 K) at 0.7 K/ps, under 0.3 GPa, and another, PET-MAD, annealed them. VASP, in r²SCAN+rVV10 without spin, then relaxed each glass's atoms and volume at 0 K. The melts were cooled under a load, which was chosen to bring six trial glasses near their measured densities. So fast a quench leaves more disorder than a real glass has, and the composition may really crystallise or unmix.", "cell": "Number 2 of 6. One cell's values scatter about the glass's.", "atoms_in_the_cell": {"Ge": 35, "Se": 48, "Te": 17}, "structure": {"method": "A learned potential's quench, last relaxed in r²SCAN+rVV10 by our DFT code.", "cubic_cell_side_angstrom": 14.718, "positions_angstrom": {"Ge": [[1.42, 7.94, 14.52], [5.58, 3.87, 10.49], [7.1, 5.96, 5.85], [6.21, 0.39, 10.68], [1.77, 2.57, 1.87], [1.19, 4.05, 8.0], [1.75, 0.38, 13.79], [8.21, 6.4, 11.21], [8.66, 12.84, 4.81], [10.95, 10.21, 7.84], [4.34, 5.61, 8.4], [12.62, 2.76, 8.04], [0.71, 10.7, 13.32], [14.62, 9.66, 7.29], [8.45, 13.04, 8.91], [14.44, 3.5, 4.8], [11.2, 5.4, 5.05], [7.56, 8.61, 10.31], [8.03, 14.5, 1.43], [7.86, 8.19, 14.24], [8.72, 2.95, 5.54], [11.01, 1.85, 11.15], [0.01, 1.89, 10.68], [13.86, 11.75, 4.63], [4.7, 7.18, 1.19], [11.49, 11.18, 2.62], [10.88, 8.95, 12.28], [8.35, 6.24, 2.23], [4.97, 0.18, 0.95], [4.62, 13.26, 7.86], [13.34, 8.17, 9.8], [1.51, 6.25, 2.84], [6.24, 12.49, 5.42], [9.17, 14.56, 12.68], [2.64, 11.21, 5.5]], "Se": [[2.63, 12.01, 7.74], [12.74, 8.17, 7.3], [0.13, 8.48, 12.61], [7.21, 6.08, 13.36], [9.87, 13.15, 6.82], [1.03, 14.66, 11.57], [0.8, 9.29, 9.38], [6.2, 13.01, 1.77], [14.7, 6.59, 1.08], [1.53, 9.09, 5.62], [5.75, 7.21, 7.38], [6.85, 1.64, 0.57], [13.0, 9.7, 3.83], [3.92, 14.07, 13.73], [9.8, 13.67, 0.07], [13.72, 11.86, 7.02], [1.32, 12.47, 3.99], [6.47, 11.73, 7.75], [13.7, 4.8, 8.49], [2.0, 2.96, 9.93], [4.78, 10.8, 4.5], [3.24, 7.92, 2.99], [1.29, 2.46, 6.21], [8.43, 9.75, 12.39], [5.32, 2.16, 12.06], [6.08, 9.14, 0.82], [8.72, 9.16, 8.31], [7.63, 0.73, 8.87], [13.69, 0.8, 8.81], [10.49, 2.77, 8.99], [12.41, 13.25, 3.53], [12.19, 2.85, 5.62], [4.42, 5.91, 10.78], [1.75, 10.13, 0.68], [7.84, 4.41, 10.04], [9.88, 8.06, 0.81], [4.11, 14.34, 9.86], [7.11, 13.48, 12.19], [2.27, 6.05, 7.37], [5.07, 14.52, 5.89], [3.36, 6.65, 14.02], [10.97, 14.18, 11.14], [14.26, 2.35, 2.72], [1.88, 2.73, 14.22], [9.13, 2.21, 12.58], [2.9, 4.34, 2.89], [9.14, 11.05, 3.36], [4.9, 3.3, 8.28]], "Te": [[13.5, 12.48, 13.62], [5.1, 9.45, 10.06], [13.03, 3.0, 12.28], [14.46, 6.12, 4.77], [6.19, 3.69, 5.07], [7.77, 7.85, 4.26], [10.78, 6.5, 11.16], [0.22, 13.83, 0.78], [3.22, 0.64, 2.82], [9.75, 4.08, 3.14], [11.93, 10.57, 10.4], [9.35, 5.31, 7.06], [9.07, 0.43, 3.71], [4.48, 10.23, 12.64], [6.0, 5.04, 1.65], [2.44, 11.79, 11.69], [11.44, 10.13, 0.04]]}}, "density": {"method": "The volume that VASP's r²SCAN+rVV10 gave after the learned potential's quench.", "known_error": "It was about 4% under the measured density in 32 chalcogenide glasses and films.", "g_per_cm3": 4.43}, "thermal_conductivity": {"method": "Calculated by the harmonic theory of Allen and Feldman, in r²SCAN+rVV10 without spin, by our plane-wave PAW DFT code. That relaxed the cell's atoms again at its volume, to 0.003 eV/Å, and found its force constants by perturbation theory, at 300 eV and Γ. They were interpolated to 4×4×4 wavevectors, with the long-ranged forces of the Born charges. A mode's diffusivity sums its couplings to the others by the heat flux, and we gave that sum's delta function a Gaussian's standard deviation of 0.38 meV, which is four spacings of the lower half of the modes. The modes have Bose–Einstein statistics, and the structure is frozen at every temperature. Anharmonicity, the long free paths of sound waves, any electrons' heat and a film's interfaces are left out.", "known_error": "It usually reads low, and it failed its check on changes. For about 35 chalcogenide glasses and films at room temperature, it gave a median of about 0.75 of the measured value, and 0.6 to 1.15 for eight in ten. Most bulk selenides read about 0.7, as did Ge₂Sb₂Te₅, the best-measured film, while one laboratory's films and two Te-rich glasses mostly read high. It followed the changes among bulk Ge–Ga–Se glasses, but among like tellurides it did worse than assuming none. Other temperatures are unchecked, and many such glasses soften or crystallise below 600 K.", "cautions": ["Some of these results are doubtful; see the notes after them."], "at_300_k_w_per_m_k": 0.148, "along_x_y_and_z_at_300_k_w_per_m_k": [0.177, 0.0999, 0.168], "by_temperature_w_per_m_k": {"100 K": 0.133, "150 K": 0.141, "200 K": 0.145, "250 K": 0.147, "300 K": 0.148, "400 K": 0.149, "500 K": 0.15, "600 K": 0.15}, "notes_on_the_results": {"cautions": ["In this cell, some interpolated modes away from Γ are imaginary, and are left out."]}}, "dielectric_response": {"method": "Perturbation theory in r²SCAN+rVV10 by our DFT code, on one shifted k-point, with the ions' part from the harmonic modes at Γ. One soft mode can dominate that part in a cell.", "known_error": "These weren't checked against measurements, and defect levels in a quenched cell's gap can inflate them. In 99 chalcogenide cells the electronic constant was a median 6% above that of a method in VASP, and the static one 9%.", "electronic_dielectric_constant": 8.76, "static_dielectric_constant": 14.9, "mean_born_charges_e": {"Ge": 2.28, "Se": -1.37, "Te": -0.82}}, "run_times": ["r²SCAN+rVV10 relaxation, perturbation theory with a field and Allen–Feldman sums in our DFT code (100 atoms): 1,267 s on 16 vCPUs (AMD EPYC)."]}